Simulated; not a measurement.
{"formula": "KLi2AgI4", "space_group": "I-42m", "property": "spin–orbit splittings at the band edges", "method": {"name": "r²SCAN with spin–orbit coupling", "program": "dft", "known_error": "In our tests on 11 semiconductors with no atom heavier than tellurium, r²SCAN's split-off energies were typically 5% under the measured ones (in Carrier and Wei, arXiv:cond-mat/0403409), while its gaps are usually too narrow, and its spin splittings have had only one test against measurement (Sakano et al., arXiv:1205.3005)."}, "notes": ["The bands, and so the gap, were made self-consistent with spin–orbit coupling, with no atom moved.", "Coordinates of k are in the reciprocal axes of the conventional cell.", "The remaining notes are on the crystal's structure and ground state.", "r²SCAN+rVV10 puts Cu's and Ag's filled d levels too high, so such a compound's gap is typically 1 to 2 eV too narrow, and can close.", "With spin–orbit coupling a gap in r²SCAN+rVV10 is usually too narrow, so it needn't be nearer the real one than the gap without."], "caution": "The crystal's structure or ground state is in some doubt; see the notes after the results.", "values": {"r²SCAN_gap_without_the_coupling_eV": 3.68, "r²SCAN_gap_with_the_coupling_eV": 3.58, "valence_top_at": "near k = (0.42, 0, 0)", "conduction_bottom_at": "Γ", "valence_spin_splitting_meV": 34, "conduction_spin_splitting_meV": 0, "conduction_spin_splitting_coefficient_α_eV_Å": "under 0.05"}, "structure": {"cell": {"a": 7.733, "c": 9.074}, "sites": [["K", "2a", 0, 0, 0], ["Li", "4d", 0, 0.5, 0.25], ["Ag", "2b", 0, 0, 0.5], ["I", "8i", 0.2165, 0.2165, 0.3309]], "relaxed_in": "r²SCAN+rVV10", "starting_structure": "a calculated one from the Alexandria database"}, "ground_state": {"method": "r²SCAN+rVV10", "program": "dft", "energy_above_hull_meV_per_atom": 50, "magnetic_order": "none"}, "notes_on_the_results": {"notes": ["Without the coupling, neither edge is a threefold level that lies clear of the other bands, so no split-off energy is given.", "Spins at the valence edge: the band's two branches lie 34 meV apart. The edge is a valley away from the k-points at which time reversal makes them meet, so it has no linear coefficient.", "Spins at the conduction edge: the band's two branches lie within 1 meV of each other. Near Γ they have no splitting that is linear in k, or one with a coefficient under 0.05 eV Å. The fit gives about 0.005, which is too small to be resolved here.", "The remaining notes are on the crystal's structure and ground state.", "The crystal's relaxation moved far from the starting structure."]}, "run_times": {"this_property": ["r²SCAN single point, 2 runs (8 atoms): 12 s (45 k-points) and 16 s (144 k-points) on 4 vCPUs (Intel Xeon).", "r²SCAN single point with band energies, 2 runs (8 atoms, 45 k-points): 8 s (bands at 6 k-points) and 18 s (bands at 37 k-points) on 4 vCPUs (Intel Xeon).", "r²SCAN+SOC single point with band energies (8 atoms, 45 k-points, with a search for the band edges over many further k-points): 37 s on 16 vCPUs (Intel Xeon).", "Together these used 13 vCPU-minutes."]}}